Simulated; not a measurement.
{"formula": "Ag3AsSe3", "space_group": "R3c", "property": "surface energy and band edges", "of": {"face": "(1 1 -2 3)", "terminations": ["As, with Se at 0.16 Å and AgSe at 1.12 Å beneath it as cut", "Se, with Se at 0.95 Å beneath it as cut"]}, "method": {"name": "r²SCAN on a slab", "program": "dft"}, "notes": ["The cut isn't flat, but goes round some atoms.", "The cut breaks 6.3 Ag–Se (2.56 to 2.84 Å) bonds per nm², besides 4.7 Ag–Ag (3.24 Å) and 4.7 Ag–Se (3.43 Å) contacts, for the two new faces together.", "The slab's two sides differ, so its energy and stress are their means, and any pair of numbers is in the order of the terminations.", "The slab is bare and stoichiometric. A learned potential (PET-OMat) chose its cut.", "The remaining notes are on the crystal's structure and ground state.", "A real form can lie above another if it is made at high pressure or temperature. DFT can also misrank two forms, as r²SCAN puts rutile above anatase, and hcp Co above bcc.", "r²SCAN puts Cu's and Ag's filled d levels too high, so such a compound's gap is typically 0.6 to 1.1 eV too narrow, and can close."], "caution": "Some of these results are doubtful; see the notes after them.", "values": {"mean_surface_energy_J_per_m2": null, "ionisation_energy_eV": null, "electron_affinity_eV": null}, "structure": {"cell": {"a": 11.389, "c": 8.957}, "sites": [["Ag", "18b", 0.0306, 0.4071, 0], ["As", "6a", 0, 0, 0.1219], ["Se", "18b", 0.2132, 0.4517, 0.6569]], "relaxed_in": "r²SCAN", "starting_structure": "a measured one from the Crystallography Open Database", "slab": {"atoms": 84, "thickness_A": 15.9, "surface_cell": {"a": 7.22, "b": 17.65, "gamma": 84.3}}}, "ground_state": {"method": "r²SCAN", "program": "dft", "energy_above_hull_meV_per_atom": 18, "magnetic_order": "none"}, "notes_on_the_results": {"notes": ["As cut, the slab has an electric field inside, from a polar cut or from charge that passes between its sides, and it wasn't relaxed. Another termination of this face needn't have one. Such a field tilts a slab's levels, and makes its energy depend on its thickness. So its figures are unreliable, and none is given as a value.", "The remaining notes are on the crystal's structure and ground state.", "The crystal lies 18 meV per atom above another structure of this formula, in space group Pnma."], "on_the_method": {"known_error": "None applies, since it gives no value."}}, "run_times": {"this_property": ["The learned potential PET-OMat, first guess at the structure, which DFT may not use (14 atoms): 10 s on 4 vCPUs (AMD EPYC).", "The learned potential PET-OMat, screening and relaxations of candidate slabs, 5 runs (at most 128 atoms): from 1.9 min (1 face) to 11 min (12 faces) on 16 vCPUs, summing to 21 min.", "r²SCAN single point, 8 runs (cell with vacuum): from 24 s (28 atoms, 16 k-points) to 88 s (84 atoms, 6 k-points) on 16 vCPUs (Intel Xeon), summing to 7.4 min.", "r²SCAN single point, 7 runs: from 25 s (14 atoms, 36 k-points) to 82 s (14 atoms, 96 k-points) on 4 vCPUs (Intel Xeon), summing to 5.5 min.", "r²SCAN single point, 2 runs (14 atoms): 11 s (36 k-points) and 39 s (45 k-points) on 4 vCPUs.", "r²SCAN relaxation in a fixed cell, 4 runs (cell with vacuum): from 25 s (28 atoms, 6 k-points, 6 steps) to 4.3 min (42 atoms, 12 k-points, 12 steps) on 16 vCPUs (Intel Xeon), summing to 6.1 min.", "r²SCAN single point with band energies, 2 runs (42 atoms, bands at 20 k-points, cell with vacuum): 92 s (9 k-points) and 1.8 min (16 k-points) on 16 vCPUs (Intel Xeon).", "r²SCAN single point with band energies, 2 runs (14 atoms, bands at 1 k-point): 15 s (3×3×3 k-mesh) and 22 s (54 k-points) on 4 vCPUs (Intel Xeon).", "HSE06 single point with band energies (14 atoms, 54 k-points, bands at 4 k-points): 86 s on 16 vCPUs (AMD EPYC).", "HSE06 single point, 2 runs (28 atoms, cell with vacuum): 53 s (4 k-points) and 2.0 min (6 k-points) on 16 vCPUs (Intel Xeon).", "Together these used 12 vCPU-hours.", "These runs were for 7 cuts of its faces together."]}}